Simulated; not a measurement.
{"series": "A surface atom hands back one end group and leaves with two (the surface: Si(100)-(2×1), with one F on each dimer atom; the site: 1; the atom's end groups: F₃; the atom's bonds to the solid: 1; the earlier steps: 2 × F₂; the group that moves: F)", "what_changes": "the reacting element", "about": "These values are gathered from the members' own records, and the series may have further members that aren't given here. A pair of members is compared in the methods that have both. The methods disagree on it if two put it in opposite orders, each by more than any stated margin, and it's otherwise too close to tell if one is within that margin. Signs are counted likewise. A percentage is null where the mean size is within the margin. Agreement between methods doesn't show that they're right.", "quantities": [{"quantity": "the barrier from the lowest earlier minimum on the surface to the saddle, in eV", "methods_and_checks": ["Plane-wave PAW DFT on slabs in the DFT code, with no zero-point terms. A learned potential proposed the structures, r²SCAN+rVV10 converged them, and any other method is a single point on those. Against seven measured activation energies of eliminations from silanes, halodisilanes and germanes in the gas, r²SCAN+rVV10 with zero-point terms was off by 0.18 eV on average (8%), and missed our mark on the changes between like reactions (0.28 eV off, or about 100% of their mean size). On those molecules ωB97M-V (7%) and CCSD(T) (5%) met our marks. Taking SiF₂, SiCl₂, GeCl₂ or GeBr₂ out of a whole dimer on a perfect (100) terrace needed about twice the energy that their measured desorption temperatures imply (2.1 eV or 93% more, for an assumed prefactor of 10¹⁴ per second), which missed our mark, so a real face probably loses them by another route. RPBE has no dispersion term, so can put a state that dispersion binds, as it does a large adsorbed molecule, far too high. The methods' agreement is therefore also counted without it. A value “on a cluster” is a hybrid's on the slab, corrected to the named method on a cluster that is cut from it, and so isn't independent of that hybrid's."], "members": [{"member": "Ge", "note": "Earlier steps left its group in a pit, and the value includes the relief of any strain there.", "r²SCAN+rVV10": 1.17, "CCSD(T) on a cluster": 1.35, "HSE06-D3(BJ)": 1.2, "rev-vdW-DF2": 0.93, "RPBE": 0.83, "ωB97M-V": 1.2}, {"member": "Si", "note": "Earlier steps left its group in a pit, and the value includes the relief of any strain there.", "r²SCAN+rVV10": 2.24, "CCSD(T) on a cluster": 2.47, "HSE06-D3(BJ)": 2.21, "rev-vdW-DF2": 1.98, "RPBE": 1.92, "ωB97M-V": 2.2}], "agreement": {"margin": 0.03, "all methods but CCSD(T) on a cluster and RPBE": {"on_each_member's_sign": {"agree": 2, "disagree": 0}, "on_each_pair's_order": {"agree": 1, "disagree": 0}}, "all methods": {"on_each_member's_sign": {"agree": 2, "disagree": 0}, "on_each_pair's_order": {"agree": 1, "disagree": 0}}, "HSE06-D3(BJ) against r²SCAN+rVV10": {"on_each_member's_sign": {"agree": 2, "disagree": 0}, "on_each_pair's_order": {"agree": 1, "disagree": 0}, "mean_difference": 0.0, "mean_absolute_difference_as_percent_of_the_mean_size": 1.8, "mean_absolute_difference_in_changes_between_members_as_percent_of_their_mean_size": 5.6}, "rev-vdW-DF2 against r²SCAN+rVV10": {"on_each_member's_sign": {"agree": 2, "disagree": 0}, "on_each_pair's_order": {"agree": 1, "disagree": 0}, "mean_difference": -0.25, "mean_absolute_difference_as_percent_of_the_mean_size": 14.7, "mean_absolute_difference_in_changes_between_members_as_percent_of_their_mean_size": 1.9}, "ωB97M-V against r²SCAN+rVV10": {"on_each_member's_sign": {"agree": 2, "disagree": 0}, "on_each_pair's_order": {"agree": 1, "disagree": 0}, "mean_difference": -0.005, "mean_absolute_difference_as_percent_of_the_mean_size": 2.1, "mean_absolute_difference_in_changes_between_members_as_percent_of_their_mean_size": 6.5}, "CCSD(T) on a cluster against r²SCAN+rVV10": {"on_each_member's_sign": {"agree": 2, "disagree": 0}, "on_each_pair's_order": {"agree": 1, "disagree": 0}, "mean_difference": 0.205, "mean_absolute_difference_as_percent_of_the_mean_size": 12.0, "mean_absolute_difference_in_changes_between_members_as_percent_of_their_mean_size": 4.7}, "RPBE against r²SCAN+rVV10": {"on_each_member's_sign": {"agree": 2, "disagree": 0}, "on_each_pair's_order": {"agree": 1, "disagree": 0}, "mean_difference": -0.33, "mean_absolute_difference_as_percent_of_the_mean_size": 19.4, "mean_absolute_difference_in_changes_between_members_as_percent_of_their_mean_size": 1.9}}}, {"quantity": "the largest rise on the whole way from the reactants to the products, any desorption included, in eV", "methods_and_checks": ["Plane-wave PAW DFT on slabs in the DFT code, with no zero-point terms. A learned potential proposed the structures, r²SCAN+rVV10 converged them, and any other method is a single point on those. Against seven measured activation energies of eliminations from silanes, halodisilanes and germanes in the gas, r²SCAN+rVV10 with zero-point terms was off by 0.18 eV on average (8%), and missed our mark on the changes between like reactions (0.28 eV off, or about 100% of their mean size). On those molecules ωB97M-V (7%) and CCSD(T) (5%) met our marks. Taking SiF₂, SiCl₂, GeCl₂ or GeBr₂ out of a whole dimer on a perfect (100) terrace needed about twice the energy that their measured desorption temperatures imply (2.1 eV or 93% more, for an assumed prefactor of 10¹⁴ per second), which missed our mark, so a real face probably loses them by another route. RPBE has no dispersion term, so can put a state that dispersion binds, as it does a large adsorbed molecule, far too high. The methods' agreement is therefore also counted without it. A value “on a cluster” is a hybrid's on the slab, corrected to the named method on a cluster that is cut from it, and so isn't independent of that hybrid's."], "members": [{"member": "Ge", "note": "Earlier steps left its group in a pit, and the value includes the relief of any strain there.", "r²SCAN+rVV10": 1.17, "CCSD(T) on a cluster": 1.35, "HSE06-D3(BJ)": 1.2, "rev-vdW-DF2": 0.93, "RPBE": 0.83, "ωB97M-V": 1.2}, {"member": "Si", "note": "Earlier steps left its group in a pit, and the value includes the relief of any strain there.", "r²SCAN+rVV10": 2.53, "CCSD(T) on a cluster": 2.47, "HSE06-D3(BJ)": 2.4, "rev-vdW-DF2": 1.99, "RPBE": 1.92, "ωB97M-V": 2.2}], "agreement": {"margin": 0.03, "all methods but CCSD(T) on a cluster and RPBE": {"on_each_member's_sign": {"agree": 2, "disagree": 0}, "on_each_pair's_order": {"agree": 1, "disagree": 0}}, "all methods": {"on_each_member's_sign": {"agree": 2, "disagree": 0}, "on_each_pair's_order": {"agree": 1, "disagree": 0}}, "HSE06-D3(BJ) against r²SCAN+rVV10": {"on_each_member's_sign": {"agree": 2, "disagree": 0}, "on_each_pair's_order": {"agree": 1, "disagree": 0}, "mean_difference": -0.05, "mean_absolute_difference_as_percent_of_the_mean_size": 4.3, "mean_absolute_difference_in_changes_between_members_as_percent_of_their_mean_size": 11.8}, "rev-vdW-DF2 against r²SCAN+rVV10": {"on_each_member's_sign": {"agree": 2, "disagree": 0}, "on_each_pair's_order": {"agree": 1, "disagree": 0}, "mean_difference": -0.39, "mean_absolute_difference_as_percent_of_the_mean_size": 21.1, "mean_absolute_difference_in_changes_between_members_as_percent_of_their_mean_size": 22.1}, "ωB97M-V against r²SCAN+rVV10": {"on_each_member's_sign": {"agree": 2, "disagree": 0}, "on_each_pair's_order": {"agree": 1, "disagree": 0}, "mean_difference": -0.15, "mean_absolute_difference_as_percent_of_the_mean_size": 9.7, "mean_absolute_difference_in_changes_between_members_as_percent_of_their_mean_size": 26.5}, "CCSD(T) on a cluster against r²SCAN+rVV10": {"on_each_member's_sign": {"agree": 2, "disagree": 0}, "on_each_pair's_order": {"agree": 1, "disagree": 0}, "mean_difference": 0.06, "mean_absolute_difference_as_percent_of_the_mean_size": 6.5, "mean_absolute_difference_in_changes_between_members_as_percent_of_their_mean_size": 17.6}, "RPBE against r²SCAN+rVV10": {"on_each_member's_sign": {"agree": 2, "disagree": 0}, "on_each_pair's_order": {"agree": 1, "disagree": 0}, "mean_difference": -0.475, "mean_absolute_difference_as_percent_of_the_mean_size": 25.7, "mean_absolute_difference_in_changes_between_members_as_percent_of_their_mean_size": 19.9}}}, {"quantity": "the reaction energy, in eV", "methods_and_checks": ["Plane-wave PAW DFT on slabs in the DFT code, with no zero-point terms. A learned potential proposed the structures, r²SCAN+rVV10 converged them, and any other method is a single point on those. Against seven measured activation energies of eliminations from silanes, halodisilanes and germanes in the gas, r²SCAN+rVV10 with zero-point terms was off by 0.18 eV on average (8%), and missed our mark on the changes between like reactions (0.28 eV off, or about 100% of their mean size). On those molecules ωB97M-V (7%) and CCSD(T) (5%) met our marks. Taking SiF₂, SiCl₂, GeCl₂ or GeBr₂ out of a whole dimer on a perfect (100) terrace needed about twice the energy that their measured desorption temperatures imply (2.1 eV or 93% more, for an assumed prefactor of 10¹⁴ per second), which missed our mark, so a real face probably loses them by another route. RPBE has no dispersion term, so can put a state that dispersion binds, as it does a large adsorbed molecule, far too high. The methods' agreement is therefore also counted without it. A value “on a cluster” is a hybrid's on the slab, corrected to the named method on a cluster that is cut from it, and so isn't independent of that hybrid's."], "members": [{"member": "Ge", "note": "Earlier steps left its group in a pit, and the value includes the relief of any strain there.", "r²SCAN+rVV10": 0.63, "CCSD(T) on a cluster": 0.48, "HSE06-D3(BJ)": 0.53, "rev-vdW-DF2": 0.12, "RPBE": -0.67, "ωB97M-V": 0.37}, {"member": "Si", "note": "Earlier steps left its group in a pit, and the value includes the relief of any strain there.", "r²SCAN+rVV10": 2.53, "CCSD(T) on a cluster": 2.35, "HSE06-D3(BJ)": 2.4, "rev-vdW-DF2": 1.99, "RPBE": 1.24, "ωB97M-V": 2.17}], "agreement": {"margin": 0.03, "all methods but CCSD(T) on a cluster and RPBE": {"on_each_member's_sign": {"agree": 2, "disagree": 0}, "on_each_pair's_order": {"agree": 1, "disagree": 0}}, "all methods": {"on_each_member's_sign": {"agree": 1, "disagree": 1}, "on_each_pair's_order": {"agree": 1, "disagree": 0}}, "HSE06-D3(BJ) against r²SCAN+rVV10": {"on_each_member's_sign": {"agree": 2, "disagree": 0}, "on_each_pair's_order": {"agree": 1, "disagree": 0}, "mean_difference": -0.115, "mean_absolute_difference_as_percent_of_the_mean_size": 7.3, "mean_absolute_difference_in_changes_between_members_as_percent_of_their_mean_size": 1.6}, "rev-vdW-DF2 against r²SCAN+rVV10": {"on_each_member's_sign": {"agree": 2, "disagree": 0}, "on_each_pair's_order": {"agree": 1, "disagree": 0}, "mean_difference": -0.525, "mean_absolute_difference_as_percent_of_the_mean_size": 33.2, "mean_absolute_difference_in_changes_between_members_as_percent_of_their_mean_size": 1.6}, "ωB97M-V against r²SCAN+rVV10": {"on_each_member's_sign": {"agree": 2, "disagree": 0}, "on_each_pair's_order": {"agree": 1, "disagree": 0}, "mean_difference": -0.31, "mean_absolute_difference_as_percent_of_the_mean_size": 19.6, "mean_absolute_difference_in_changes_between_members_as_percent_of_their_mean_size": 5.3}, "CCSD(T) on a cluster against r²SCAN+rVV10": {"on_each_member's_sign": {"agree": 2, "disagree": 0}, "on_each_pair's_order": {"agree": 1, "disagree": 0}, "mean_difference": -0.165, "mean_absolute_difference_as_percent_of_the_mean_size": 10.4, "mean_absolute_difference_in_changes_between_members_as_percent_of_their_mean_size": 1.6}, "RPBE against r²SCAN+rVV10": {"on_each_member's_sign": {"agree": 1, "disagree": 1}, "on_each_pair's_order": {"agree": 1, "disagree": 0}, "mean_difference": -1.29, "mean_absolute_difference_as_percent_of_the_mean_size": 82.0, "mean_absolute_difference_in_changes_between_members_as_percent_of_their_mean_size": 0.5}}}]}